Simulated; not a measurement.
{"formula": "YCu6In6", "space_group": "Immm", "property": "orbital make-up of the electronic states", "method": {"name": "r²SCAN, with Löwdin's projections of the states", "program": "our DFT code", "known_error": "In our tests on 61 crystals, our DFT code and VASP agreed within 0.05 eV on a centre and 1 point on a share nine times in ten, but another choice of orbitals often changes a share by 10 to 60% of itself, and typically moves a centre by 0.1 eV, or by 0.3 for an early metal's d and 0.7 for a metal's p."}, "notes": ["Our DFT code projects the states on free atoms' orbitals, made orthogonal by Löwdin's method, and our own script averages over energy, so counts and shares are approximate.", "A shell's centre is the mean energy of the middle 80% of its filled states, over all its element's atoms, and its marks are the means around their 10% and 90% points. Its count includes its share of the bonds, so a formally empty shell has one too.", "Energies are from the Fermi level, and states are counted down to −12 eV, or −17 for Y 4d, In 5s and In 5p. A shell may have gaps between its marks, so its centre is a mean and needn't be a level. Weight in a distant band can pull a mark far out, and the centre too.", "Densities of states are of both spins, and are converged to about 5%, except beside narrow peaks and in dips. Those at the Fermi level are averaged over about 0.1 eV, so beside a steep edge they take in its tail.", "The rest of the states lies in shells that aren't named, such as most elements' outer s, or in no orbital, as between the atoms. Most metals' empty p shells aren't projected on, so their neighbours' counts and shares take in part of that weight.", "The d shell of Y is wide enough to take in part of the neighbours' states, so its weight in the filled states and at the Fermi level can be too high.", "These states are calculated without spin–orbit coupling, which would split In 5p."], "values": {"filled_shells": {"Y 4d": {"electrons_per_atom": 2.4, "centre_eV": -2.32, "lower_mark_eV": -6.4, "upper_mark_eV": -0.4}, "Cu 3d": {"electrons_per_atom": 9.7, "centre_eV": -3.3, "lower_mark_eV": -4.2, "upper_mark_eV": -2.4}, "In 5s": {"electrons_per_atom": 1.2, "centre_eV": -5.98, "lower_mark_eV": -9.3, "upper_mark_eV": -1.8}, "In 5p": {"electrons_per_atom": 2.4, "centre_eV": -3.58, "lower_mark_eV": -7.8, "upper_mark_eV": -0.7}}, "states_at_the_fermi_level_per_eV_per_atom": 0.22, "mean_states_per_eV_per_atom_in_ranges_from_the_fermi_level": {"−1.5 to 0 eV": 0.38, "−0.3 to 0 eV": 0.26, "0 to 0.3 eV": 0.25, "0 to 1.5 eV": 0.25}, "shares_at_the_fermi_level_percent": {"In 5p": 46, "Y 4d": 19, "Cu 3d": 13, "In 5s": 10, "the rest": 12}, "states_at_the_fermi_level_per_eV_per_atom_of_its_element": {"Y 4d": 0.53, "Cu 3d": 0.062, "In 5s": 0.046, "In 5p": 0.22}}, "structure": {"cell": {"a": 5.418, "b": 9.098, "c": 9.188}, "sites": [["Y", "2a", 0, 0, 0], ["Cu", "4h", 0, 0.2627, 0.5], ["Cu", "8k", 0.25, 0.25, 0.25], ["In", "4g", 0, 0.3378, 0], ["In", "4i", 0, 0, 0.342], ["In", "4j", 0.5, 0, 0.182]], "relaxed_in": "r²SCAN", "starting_structure": "a calculated one from the Materials Project"}, "ground_state": {"method": "r²SCAN", "program": "our DFT code", "energy_above_hull_meV_per_atom": 0, "magnetic_order": "none"}, "notes_on_the_results": {"notes": ["Within 1.5 eV of the Fermi level the density of states, per eV and atom and averaged over about 0.1 eV, is highest (0.51) at the lower end of that range. Within 1.5 eV of the Fermi level it is lowest (0.22) at the Fermi level."]}, "run_times": {"this_property": ["Our DFT code, r²SCAN single point with density of states (13 atoms, 8×8×8 k-mesh, 14×14×14 k-mesh for the density of states): 76 s on 16 vCPUs (AMD EPYC)."]}}